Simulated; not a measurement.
{"formula": "KMnFe2Br8", "space_group": "P1", "property": "effective masses", "method": {"name": "r²SCAN+U+rVV10 without spin–orbit coupling or phonons, as the bare bands' conductivity masses, averaged over each edge's carriers at 300 K", "program": "The DFT code and BoltzTraP2 26.3.1"}, "notes": ["A carrier's mass is the harmonic mean over directions.", "The distance to the next band is the least at one k-point, among the states within 0.1 eV of the edge.", "A density-of-states mass is that of one band with both spins which would hold as many carriers.", "The moments are held in their order, which a real crystal may have lost at 300 K. Another order, even of nearly the same energy, can halve or double a heavy mass.", "Values are capped at 50 mₑ. A heavier mass is only rough, and the interpolation's noise can make it far too light.", "These masses can depend strongly on the U, and with the same U two codes differed by a quarter in one of our tests. Real carriers in such a crystal may hop as small polarons, which are left out.", "Coordinates of k are in the reciprocal axes of the conventional cell.", "The remaining notes are on the crystal's structure and ground state.", "In our tests on five chlorides and bromides, the gap in r²SCAN with a U was up to 1.5 eV too narrow.", "r²SCAN+U+rVV10 can choose the wrong magnetic order, or give one to a crystal that really has none.", "With a U, an order of the d orbitals can distort a crystal far more than it really does."], "caution": "Some of these results are doubtful; see the notes after them.", "values": {"electron_mass_mₑ": 6.3, "electron_masses_by_direction_mₑ": {"at 7° from [1−10]": 2.4, "at 7° from [110]": 16, "normal to the ab plane": "over 50"}, "electron_density_of_states_mass_mₑ": 7.3, "effective_density_of_conduction_states_at_300_K_per_cm3": 5e+20, "conduction_bottom_at": "zone-boundary point k = (0, 0.5, 0)", "distance_to_the_next_conduction_band_of_its_spin_eV": 0.08, "distance_to_the_conduction_bottom_of_the_other_spin_eV": 2.56, "hole_mass_mₑ": 7.8, "hole_masses_by_direction_mₑ": {"at 2° from [1−10]": 3.5, "at 11° from [110]": 16, "at 11° from the normal to the ab plane": 26}, "hole_density_of_states_mass_mₑ": 5.3, "effective_density_of_valence_states_at_300_K_per_cm3": 3.1e+20, "valence_top_at": "zone-boundary point k = (0, 0.5, 0.5)", "distance_to_the_next_valence_band_of_its_spin_eV": 0.54, "distance_to_the_valence_top_of_the_other_spin_eV": 0.52}, "structure": {"cell": {"a": 6.505, "b": 6.53, "c": 9.369, "alpha": 84.19, "beta": 84.79, "gamma": 70.69}, "sites": [["K", "1a", 0, 0, 0], ["Mn", "1a", 0.0392, 0.9655, 0.4781], ["Fe", "1a", 0.4007, 0.328, 0.272], ["Fe", "1a", 0.6421, 0.5665, 0.7108], ["Br", "1a", 0.2539, 0.6953, 0.7103], ["Br", "1a", 0.275, 0.2051, 0.5088], ["Br", "1a", 0.2872, 0.7352, 0.2768], ["Br", "1a", 0.3719, 0.2361, 0.0354], ["Br", "1a", 0.7481, 0.6292, 0.9281], ["Br", "1a", 0.7536, 0.1816, 0.6985], ["Br", "1a", 0.7801, 0.715, 0.4984], ["Br", "1a", 0.8063, 0.2458, 0.288]], "relaxed_in": "r²SCAN+U+rVV10 (U = 1.7 eV on Mn and 2.5 eV on Fe)", "starting_structure": "a calculated one from the Alexandria database"}, "ground_state": {"method": "r²SCAN+U+rVV10", "program": "dft", "energy_above_hull_meV_per_atom": 69, "magnetic_order": "ferrimagnetic", "kind_of_order_is_decided_in_this_method": false}, "notes_on_the_results": {"notes": ["The conduction band comes within 0.02 eV of its bottom at the zone-boundary point k = (0, 0.5, 0.5) too.", "Electrons, whose edge lies at the zone-boundary point k = (0, 0.5, 0): 2.44 mₑ at 7° from [1−10], 15.5 at 7° from [110] and 250 normal to the ab plane, with a harmonic mean of 6.28. Their band comes within 0.02 eV of that edge at the zone-boundary point k = (0, 0.5, 0.5), where the gap counts as direct. Their density-of-states mass, that of one band with both spins which would hold as many carriers as all their valleys do, is 7.32 mₑ. At the edge's own wavevector, the next band of its spin lies 0.22 eV higher. Among the states within 0.1 eV of the edge, that vertical distance falls to about 0.08 eV. The other spin's edge lies about 2.56 eV higher.", "The remaining notes are on the crystal's structure and ground state.", "The crystal's relaxation began in space group C2/m with 12 atoms in the primitive cell, and didn't keep that symmetry.", "The magnetic order is undecided, since the lowest states are too close to rank with confidence."], "on_the_method": {"known_error": "We have no test on magnets or on bands as narrow as its electrons' and holes', whose masses depend strongly on the functional and the U, and whose real carriers often hop as small polarons."}}, "run_times": {"this_property": ["r²SCAN+U+rVV10 single point with band energies, 5 runs (12 atoms, 100 k-points, spin-polarised): from 19 s (bands at 2 k-points) to 2.5 min (bands at 295 k-points) on 16 vCPUs, summing to 7.6 min.", "BoltzTraP2, band interpolation and Boltzmann transport (12 atoms, 6 bands, 348 irreducible k-points): 4 s on 4 vCPUs (Intel Xeon).", "Together these used 2.0 vCPU-hours."]}}